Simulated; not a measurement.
{"formula": "Mg3Pd2Zn3", "space_group": "Cmcm", "property": "relaxed structure and formation energy", "method": {"name": "r²SCAN", "program": "dft", "known_error": "On alloys and other crystals with few anions or none in our tests, it missed measured formation enthalpies by 0.05 eV per atom and volumes by 1.5% on average. Its competing phases and elements may have used any of our builds. Put on one zero, their energies agreed within 0.13 meV per atom in nine of ten, but about one magnetic run in fifty ended in another state."}, "notes": ["A learned potential took the relaxation's first steps, and DFT finished it. No distortion of lower symmetry was looked for, except any that an order of spins or orbitals brings, so the crystal may be unstable against one.", "The hull is built from a list of measured and predicted phases of these elements, in the same method. Most of those were relaxed by a learned potential and then loosely by DFT, which in a few left the potential's cell as it was.", "In our tests the cohesive energies of 22 transition metals missed by 0.4 eV per atom on average, and a compound carries its elements' errors in proportion.", "The states at the Fermi level are averaged over about 0.1 eV.", "A label such as Mg1 counts that element's sites, in the structure's order.", "The formation energy is relative to hcp Mg, fcc Pd (ferromagnetic in r²SCAN, unlike the real metal; the moments lower that metal by about 10 meV per Pd atom) and hcp Zn.", "Our list of phases has no other structure of this formula, so none was compared."], "values": {"formation_energy_eV_per_atom": -0.38, "energy_above_hull_meV_per_atom": 106, "cohesive_energy_eV_per_atom": 2.6, "band_gap_eV": 0.0, "states_at_fermi_level_per_eV_per_atom": 0.36, "unenhanced_sommerfeld_coefficient_mJ_per_K2_per_mol_of_atoms": 0.84, "density_g_per_cm3": 6.1, "volume_Å3_per_atom": 16.39, "magnetic_order": "none", "dimensions_of_bonding": 3, "is_polar": false, "nearest_neighbours_Å": {"Pd–Zn": 2.56, "Mg–Zn": 2.74, "Mg–Pd": 2.77}, "neighbours": {"Mg1": "3 Zn (1 at 2.74 and 2 at 2.81 Å), 4 Pd at 2.79 Å and 6 Mg (2 at 3.03 and 4 at 3.28 Å)", "Mg2": "3 Pd (2 at 2.77 and 1 at 2.79 Å), 6 Zn (2 at 2.86, 2 at 2.89 and 2 at 2.90 Å) and 4 Mg (2 at 3.03 and 2 at 3.28 Å)", "Pd": "4 Zn (1 at 2.56, 2 at 2.62 and 1 at 2.66 Å), 5 Mg (2 at 2.77 and 3 at 2.79 Å) and 2 Pd at 3.03 Å", "Zn1": "2 Pd at 2.56 Å, 7 Mg (1 at 2.74, 2 at 2.81 and 4 at 2.86 Å) and 2 Zn at 3.03 Å", "Zn2": "3 Pd (2 at 2.62 and 1 at 2.66 Å), 5 Zn (2 at 2.80, 1 at 2.85 and 2 at 3.03 Å) and 4 Mg (2 at 2.89 and 2 at 2.90 Å) [anticuboctahedron]"}, "lowest_mixture_of_other_formulas": [{"formula": "Mg2PdZn3", "space_group": "R-3m", "share_of_atoms": 0.75, "formation_energy_eV_per_atom": -0.409, "structure_is_from": "Alexandria"}, {"formula": "MgPd", "space_group": "Pm-3m", "share_of_atoms": 0.25, "formation_energy_eV_per_atom": -0.717, "structure_is_from": "the Materials Project"}], "energy_above_that_mixture_meV_per_atom": 106}, "structure": {"cell": {"a": 3.031, "b": 10.208, "c": 16.958}, "sites": [["Mg", "4c", 0, 0.1473, 0.25], ["Mg", "8f", 0, 0.4673, 0.117], ["Pd", "8f", 0, 0.2592, 0.6239], ["Zn", "4c", 0, 0.8789, 0.25], ["Zn", "8f", 0, 0.1374, 0.0145]], "relaxed_in": "r²SCAN", "before_relaxation": {"source": "a calculated one from the Alexandria database", "space_group": "Cmcm", "cell": {"a": 3.065, "b": 10.192, "c": 17.31}, "sites": [["Mg", "4c", 0, 0.1488, 0.25], ["Mg", "8f", 0, 0.4661, 0.1171], ["Pd", "8f", 0, 0.2603, 0.6245], ["Zn", "4c", 0, 0.8804, 0.25], ["Zn", "8f", 0, 0.1376, 0.0142]]}}, "notes_on_the_results": {"notes": ["No lower state came from starting with parallel or opposed spins."]}, "run_times": {"relaxation_and_ground_state": ["The learned potential PET-MAD, first guess at the structure, which DFT may not use (16 atoms): 14 s on 4 vCPUs (AMD EPYC).", "r²SCAN single point, 2 runs (16 atoms): 28 s (40 k-points, spin-polarised) and 36 s (160 k-points, light settings) on 4 vCPUs (Intel Xeon).", "r²SCAN single point, 9 runs: from 15 s (16 atoms, 160 k-points, spin-polarised, light settings) to 43 s (32 atoms, 80 k-points, spin-polarised, light settings) on 16 vCPUs, summing to 3.9 min.", "r²SCAN relaxation, 2 runs (16 atoms): 12 s (160 k-points, 6 steps) and 41 s (384 k-points, 5 steps) on 16 vCPUs.", "r²SCAN single point with band energies (16 atoms, 216 k-points, bands at 170 k-points): 34 s on 16 vCPUs (Intel Xeon).", "Together these used 91 vCPU-minutes."]}}